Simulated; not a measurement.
{"formula": "K2Se2", "space_group": "P-62m", "property": "piezoelectric response", "method": {"name": "r²SCAN+rVV10, from the Berry phases and stresses of strained cells, the Born charges and the vibrations at Γ, at 0 K, with the response to a field in r²SCAN", "program": "dft", "known_error": "In our tests of r²SCAN on three crystals like wurtzite, d₃₃ was 2 to 20% from the measured one, and a soft crystal's coefficients, or those whose electrons' and atoms' parts largely cancel, can be much further off."}, "notes": ["The coefficients are the independent ones of one domain, in Voigt's notation, with x along a and y in the plane of a and b. e is for a held strain, and d for a free crystal. Both change sign in the inverted crystal."], "caution": "Some of these results are doubtful; see the notes after them.", "structure": {"cell": {"a": 8.842, "c": 5.995}, "sites": [["K", "3f", 0.3146, 0, 0], ["K", "3g", 0.6489, 0, 0.5], ["Se", "2e", 0, 0, 0.2994], ["Se", "4h", "1/3", "2/3", 0.2019]], "relaxed_in": "r²SCAN+rVV10", "starting_structure": "a calculated one from the Materials Project"}, "values": {"largest_longitudinal_e_C_per_m2": 0.03, "largest_longitudinal_d_pC_per_N": 1.9, "largest_shear_d_pC_per_N": 3.7, "size_of_hydrostatic_d_pC_per_N": 0.0, "largest_longitudinal_g_mV_m_per_N": 45.1, "largest_thickness_coupling_k2_percent": 0.1, "largest_shear_thickness_coupling_k2_percent": 0.3, "largest_clamped_film_e31f_C_per_m2": 0.05, "largest_harvesting_figure_GPa": 0.05, "e_C_per_m2": {"e11": -0.03}, "d_pC_per_N": {"d11": -1.9}, "elastic_constants_GPa": {"C11": 33.3, "C12": 17.2, "C13": 11.4, "C33": 28.5, "C44": 11.6}}, "ground_state": {"method": "r²SCAN+rVV10", "program": "dft", "energy_above_hull_meV_per_atom": 0, "magnetic_order": "none"}, "notes_on_the_results": {"notes": ["The longitudinal e is largest in size along a, at −0.03 C/m². Of that, 0.00 comes from the electrons with the atoms held, and −0.03 from the atoms' shifts.", "A plate's most nearly longitudinal thickness vibration has a coupling k² of up to 0.1%, with the plate's normal along a. Along it, the static permittivity with the cell held is 4.6, and the stiffness against stretching is 33 GPa. A shear thickness vibration's k² is up to 0.3%, with the normal along the lattice's [1 −1 0]. Its motion is along (x, y, z) = (0.50, 0.87, 0.00), with an e of 0.03 C/m² in size and a stiffness at zero field of 8.1 GPa. The static permittivity along that normal is 4.6.", "In a film that its substrate holds in the plane, the transverse coefficient e₃₁,f, which is the charge on its faces for a stretch in the plane, is up to 0.05 C/m² in size, with the film's normal along a. The harvesting figure e₃₁,f²/ε is up to 0.05 GPa, with the normal along a, where the film's relative permittivity is 4.6.", "In size, the largest longitudinal d is 1.9 pC/N, along a. The largest voltage coefficient g of a plate with electrodes on its faces, which is d over the free crystal's permittivity, both along its normal, is 45.1 mV m/N, along a. The largest shear coefficient of any cut is 3.7 pC/N in size, with the field along the lattice's [1 −1 0], and the shear in a plane that contains the field. The crystal isn't polar, so an equal pressure on all sides gives no polarisation.", "No total e here reaches 0.1 C/m², and two programs' values can differ by 0.02 C/m², so e and the figures that follow from it are rough.", "The remaining notes are on the crystal's structure and ground state.", "At its size, the gap in r²SCAN+rVV10 is typically 20 to 40% too narrow, by our tests, and can be under half the real one."]}, "run_times": {"this_property": ["r²SCAN+rVV10 finite-difference Γ-point phonons with their ground state (12 atoms, 45 k-points): 56 s on 16 vCPUs (AMD EPYC).", "r²SCAN DFPT permittivity and Born charges with their ground state (12 atoms, 45 k-points, 96-point k-mesh for the density and further k-points of its own for the field's response): 75 s on 16 vCPUs (AMD EPYC).", "r²SCAN+rVV10 single point with Berry-phase polarisation, 3 runs (12 atoms, 96 k-points): 23 to 24 s each on 4 vCPUs (AMD EPYC), summing to 71 s.", "r²SCAN+rVV10 single point with Berry-phase polarisation, 2 runs (12 atoms, 96 k-points): 13 to 16 s each on 16 vCPUs (AMD EPYC).", "Together these used 47 vCPU-minutes."]}}